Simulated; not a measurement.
{"formula": "KY2AgS4", "space_group": "Cmcm", "property": "band gap", "method": {"name": "HSE06, without phonons or spin–orbit coupling, but for the values that name the coupling", "program": "dft", "known_error": "In our tests on 80 compounds of Cu or Ag, HSE06 missed the measured gap by 0.35 eV on average, and was usually too narrow."}, "notes": ["Coordinates of k are in the reciprocal axes of the conventional cell."], "values": {"band_gap_eV": 2.25, "gap_type": "indirect", "valence_top_at": "Γ", "conduction_bottom_at": "zone-boundary point k = (0, 1, 0)", "least_direct_gap_eV": 2.35, "least_direct_gap_at": "zone-boundary point k = (0, 1, 0)", "band_gap_with_spin_orbit_eV": 2.25}, "structure": {"cell": {"a": 4.038, "b": 13.43, "c": 14.152}, "sites": [["K", "4c", 0, 0.1165, 0.25], ["Ag", "4c", 0, 0.8365, 0.25], ["Y", "8f", 0, 0.3678, 0.0651], ["S", "4a", 0, 0, 0], ["S", "4c", 0, 0.4443, 0.25], ["S", "8f", 0, 0.2648, 0.6024]], "relaxed_in": "r²SCAN", "starting_structure": "a calculated one, made by putting other elements into a structure from the Materials Project or the Crystallography Open Database and relaxing it with the learned potential PET-OMat"}, "ground_state": {"method": "r²SCAN", "program": "dft", "energy_above_hull_meV_per_atom": 26, "band_gap_eV": 1.66, "magnetic_order": "none"}, "notes_on_the_results": {"notes": ["Spin–orbit coupling doesn't change the gap in r²SCAN on this structure, and so is taken not to change HSE06's."]}, "run_times": {"this_property": ["HSE06 single point with band energies (16 atoms, 24 k-points, bands at 2 k-points): 17 s on 16 vCPUs (AMD EPYC).", "r²SCAN+SOC single point with band energies (16 atoms, 24 k-points, with a search for the band edges over many further k-points): 18 s on 16 vCPUs (Intel Xeon).", "Together these used 9.3 vCPU-minutes.", "Of these, the runs added for a study of the band edges with spin–orbit coupling (methods run: r²SCAN+SOC) used 4.8 vCPU-minutes.", "A calculation may also rest on runs that weren't added for it."]}}